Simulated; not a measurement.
{"formula": "LiTiSi2O6", "space_group": "C2/c", "property": "band gap", "method": {"name": "HSE06, without phonons or spin–orbit coupling", "program": "dft", "known_error": "In our tests on seven magnetic oxides of Ti or V, HSE06's gap was 0.9 to 2.2 eV wider than the measured one."}, "notes": ["The least direct gap is taken within one spin.", "HSE06's band edges were sought on its k-mesh, at points where the ground state's bands lie at or near their edges, and where its own levels pointed to a narrower gap. So a place that symmetry doesn't fix is usually taken from those bands, and is only rough.", "Excitations within a partly filled d shell can absorb light far below this gap.", "Coordinates of k are in the reciprocal axes of the conventional cell.", "The remaining notes are on the crystal's structure and ground state.", "The measured crystal that matches it was made under high pressure, and may be only metastable at normal pressure.", "r²SCAN+U can choose the wrong magnetic order, or give one to a crystal that really has none.", "A U can give moments to a compound with one d electron that really has none, as it does the metal SrVO₃, and VO₂, whose ions really pair."], "caution": "The crystal's structure or ground state is in some doubt; see the notes after the results.", "values": {"band_gap_eV": 2.91, "gap_type": "indirect, but nearly direct", "valence_top_at": "near k = (0, 0.5, 0)", "conduction_bottom_at": "Γ", "least_direct_gap_eV": 2.94, "least_direct_gap_at": "Γ", "sizes_of_the_largest_moments_within_atomic_spheres_μB": {"Ti": 0.7}}, "structure": {"cell": {"a": 9.617, "b": 8.879, "c": 5.335, "beta": 109.93}, "sites": [["Li", "4e", 0, 0.2503, 0.25], ["Ti", "4e", 0, 0.5987, 0.25], ["Si", "8f", 0.1992, 0.088, 0.7266], ["O", "8f", 0.1193, 0.4159, 0.1586], ["O", "8f", 0.1255, 0.2513, 0.6558], ["O", "8f", 0.1433, -0.0079, 0.4498]], "relaxed_in": "r²SCAN+U (U = 1.4 eV on Ti)", "starting_structure": "a measured one from the Crystallography Open Database"}, "ground_state": {"method": "r²SCAN+U", "program": "dft", "energy_above_hull_meV_per_atom": 0, "band_gap_eV": 1.82, "magnetic_order": "ferromagnetic", "kind_of_order_is_decided_in_this_method": false}, "notes_on_the_results": {"notes": ["Both edges belong to the majority spin.", "The remaining notes are on the crystal's structure and ground state.", "The magnetic order is undecided, since the lowest states are too close to rank with confidence."]}, "run_times": {"this_property": ["HSE06 single point with band energies (20 atoms, 36 k-points, bands at 5 k-points, spin-polarised): 42 s on 16 vCPUs (AMD EPYC)."]}}